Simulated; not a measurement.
{"title": "Diffusion of Li through IrAl, by Ir vacancies", "series": ["Guests in IrAl, on the Ir site", "Li in intermetallic compounds, on a host atom's site"], "method": "Plane-wave PAW DFT in our DFT code, in a neutral periodic cell of the ideal crystal, of fixed size, at 0 K, with no zero-point energy or spin–orbit coupling. The learned potential PET-OMat-S 1.0 proposed starting structures, and gives none of the values. r²SCAN relaxed them with quicker settings: a 2×2×2 k-mesh, a smearing of 0.2 eV, coarser grids, larger cores for a host's late metals, and plane waves that fade out around 390 eV. r²SCAN's energies are single points at those structures, on a 5×5×5 mesh (interpolated from a coarser one) with that cutoff at 570 eV and a search for lower electronic and magnetic states, and are extrapolated from a smearing of 0.1 eV to none. PBEsol, RPBE and optB86b-vdW gave single points on the coarse mesh, with spin only where r²SCAN has moments and with those structures stretched to each one's own lattice, and take r²SCAN's correction for the mesh.", "search": "The potential found 6 forms and tried 33 paths between them. r²SCAN then made 7 relaxations, screened the saddles that could matter by single points, and made 3 climbing-image elastic bands, from bent starts. No saddle's vibrations were calculated. The search allows one vacancy, within 5.4 Å of the guest, and at most one host atom on a wrong site, so it leaves out clusters of vacancies. This is diffusion through the perfect lattice, while in a real film grain boundaries are often much faster.", "definitions": "The migration barrier is the highest saddle of the lowest path found on which the guest can travel without end, over the defect's lowest form. The pair has to travel as a whole, so the vacancy must also get round the guest, or leave it and come back. A binding energy is positive where the two attract. The activation energies are the highest saddle over the lone guest on its site, with and without the cost of making the vacancy, and hold at low temperature while few guests are paired. But where a vacancy costs less than the binding energy, most guests on these sites are paired in equilibrium, so the one with equilibrium vacancies counts from the pair, and equals the migration barrier. Clusters aren't allowed for. A guest that prefers another sort of site has to pay that difference too. A removed host atom joins its own pure element (face-centred cubic Ir; face-centred cubic Al), so energies for different sites aren't for one equilibrium. A relaxation volume is by how much the defect would swell a free crystal, and directions are on the conventional cell's three axes.", "known_errors": "Against measurements, the main method's activation energies with equilibrium vacancies, taken at a pure element's chemical potential or midway between the two and not at these records' narrower limits, were 51% off on average (2.25 eV, and at worst 101% too high, for Mo in MoSi₂) for 10 cases in TiC, ZrC, NbC, NiAl, MoSi₂, TiSi₂, CoSi₂ and TiN, and 9 were too high. That misses our mark for the values. The other functionals erred alike. The cell's size and the search's limits explain a part. The rest, which wasn't tested, is probably that real samples are off stoichiometry, and diffuse by clusters of defects or along boundaries. So diffusion in a real film may be many decades faster. The barrier wasn't checked apart from the other terms. In tests, a final mesh 1.6 times as dense moved 9 barriers by 0.01 eV on average (0.4% of their size, and 0.03 eV at most), and 21 vacancies' formation energies by 0.03 eV on average (1.4% of their size, and 0.13 eV at most). Cells of twice the size moved 14 barriers by 0.09 eV on average (3.0% of their size, and 0.39 eV at most), and 12 vacancies' formation energies by 0.07 eV on average (2.3% of their size, and 0.29 eV at most). VASP in our DFT code's place moved 7 barriers by 0.01 eV on average (0.3% of their size, and 0.02 eV at most), and 4 vacancies' formation energies by 0.01 eV on average (0.3% of their size, and 0.02 eV at most). The search can miss a lower path or form. Of 53 routes that a test searched again, twice as hard and with other potentials, 4 ended with a saddle or a resting form over 0.1 eV lower, and 2 with one that much higher, by up to 23% of the barrier. Binding energies are less sure in proportion. The denser mesh moved 7 of them by 0.03 eV on average (9% of their size, and 0.06 eV at most), and the larger cells moved 10 by 0.04 eV (10%, and 0.14 eV at most).", "doubts": ["Some of these results are doubtful; see the notes after them."], "host": {"name": "IrAl", "structure": "CsCl type", "space_group": "Pm-3m (221)", "r²SCAN lattice constants, Å": [2.994, 2.994, 2.994], "r²SCAN bulk modulus, GPa": 250, "supercell": "108 sites, at least 12.7 Å from their images", "formation energy, eV per atom": {"r²SCAN": -1.04, "PBEsol": -0.93, "RPBE": -0.92, "optB86b-vdW": -0.93}, "r²SCAN mean Bader charges, e": {"Ir": -2.33, "Al": 2.33}}, "values": {"migration barrier, eV": {"r²SCAN": 4.86, "PBEsol": 4.62, "RPBE": 4.28, "optB86b-vdW": 4.4}, "vacancy's formation energy, eV": {"against pure Ir": {"r²SCAN": 0.61, "PBEsol": 0.62, "RPBE": 0.56, "optB86b-vdW": 0.57}}, "binding energy of the lowest pair, eV": {"r²SCAN": -0.16, "PBEsol": -0.11, "RPBE": -0.08, "optB86b-vdW": -0.08}, "activation energy at a fixed concentration of vacancies, eV": {"r²SCAN": 5.03, "PBEsol": 4.73, "RPBE": 4.36, "optB86b-vdW": 4.47}, "r²SCAN binding energy of a pair 5.19 Å apart, eV": -0.24, "the path's highest hop that moves the guest": {"in which": "the guest moves 2.34 Å and an atom of Al moves 2.19 Å", "its top over the lowest pair, eV": {"r²SCAN": 1.82, "PBEsol": 1.77, "RPBE": 1.63, "optB86b-vdW": 1.69}}, "directions": "That barrier is for travel in all three dimensions.", "agreement": "r²SCAN, PBEsol, RPBE and optB86b-vdW put the migration barrier from 4.28 to 4.86 eV, a spread of 12% of r²SCAN's value."}, "rates": {"about": "Each is log₁₀ of a rate in s⁻¹, as ν exp(−E/kT) with that functional's energy. ν is 3.6 THz, the frequency in a sine-shaped well of the limiting hop's r²SCAN height, length and mass. That leaves out the entropy and the number of equivalent hops, which can add two or more decades, and an error of 0.1 eV is 0.75 decades at 400 °C.", "one pair's passages over the highest saddle": {"100 °C": {"r²SCAN": -53.1, "PBEsol": -49.8, "RPBE": -45.3, "optB86b-vdW": -46.9}, "400 °C": {"r²SCAN": -23.9, "PBEsol": -22.0, "RPBE": -19.5, "optB86b-vdW": -20.4}, "800 °C": {"r²SCAN": -10.3, "PBEsol": -9.1, "RPBE": -7.6, "optB86b-vdW": -8.1}}}, "the lowest form, in r²SCAN": {"form": "The guest is on a site of Ir, 0.06 Å from its centre. Empty site: Ir (4.2 Å from the guest).", "guest's nearest atoms' distances, Å": {"Al": [2.55, 2.55, 2.55, 2.55, 2.56, 2.56, 2.59, 2.59], "Ir": [2.96, 2.96, 2.98, 2.98, 3.04, 3.04]}, "guest's Bader charge, e": 0.83, "guest's Bader volume, Å³": 2.9, "guest's moment, μB": 0.0, "relaxation volume, Å³": -6.4, "atoms around the guest (x y z from it, Å)": "Al -1.51 1.47 1.43; Al -1.51 -1.47 1.43; Al 1.43 1.47 -1.51; Al 1.43 -1.47 -1.51; Al 1.52 1.40 1.52; Al 1.52 -1.40 1.52; Al -1.51 -1.47 -1.51; Al -1.51 1.47 -1.51; Ir 2.96 0.00 -0.08; Ir -0.08 0.00 2.96; Ir -0.04 2.98 -0.04; Ir -0.04 -2.98 -0.04; Ir -0.05 0.00 -3.04; Ir -3.04 0.00 -0.04"}, "the highest saddle, in r²SCAN": {"on a hop in which": "an atom of Ir moves 3.04 Å", "that atom's nearest atoms' distances, Å": {"Al": [2.21, 2.34, 2.35, 2.54]}, "guest's nearest atoms' distances, Å": {"Al": [2.29, 2.36, 2.48, 2.48, 2.55, 2.69, 2.72, 2.72], "Ir": [2.78, 2.85, 2.85]}, "guest's Bader charge, e": 0.81, "guest's Bader volume, Å³": 2.8, "guest's moment, μB": 0.0, "relaxation volume, Å³": 0.1, "atoms around the guest (x y z from it, Å)": "Al 1.21 -1.53 1.21; Al -1.38 1.33 -1.38; Al -1.33 1.28 1.66; Al 1.66 1.29 -1.33; Al -1.35 -1.69 -1.35; Al 1.71 1.17 1.71; Al -1.39 -1.68 1.62; Al 1.62 -1.68 -1.39; Ir 0.16 2.77 0.16; Ir 0.15 -0.19 -2.84; Ir -2.84 -0.19 0.15; Ir 3.14 -0.23 0.13; Ir 0.12 -0.23 3.15; Ir 0.09 -3.27 0.09"}, "path": {"about": "Energies here are r²SCAN's with the quicker settings, over form A, which is the lowest with the final ones. These hops can be repeated without end, and each round advances the guest by 2.12 Å along [0 1 -1] on average.", "forms": {"A": {"energy, eV": 0.0, "form": "The guest is on a site of Ir, 0.06 Å from its centre. Empty site: Ir (4.2 Å from the guest)."}, "B": {"energy, eV": 0.06, "form": "The guest is on a site of Ir, 0.06 Å from its centre. Empty site: Ir (5.1 Å from the guest)."}, "C": {"energy, eV": 1.45, "form": "The guest is on a site of Al, 0.23 Å from its centre. Empty or shared site: Ir (2.4 Å from the guest). An atom of Al (2.5 Å from the guest) stands on a site of Ir."}}, "hops": [{"from": "A", "to": "B", "in which": "an atom of Ir moves 3.04 Å", "top, eV": 4.85}, {"from": "B", "to": "A", "in which": "an atom of Ir moves 3.04 Å", "top, eV": 4.85}, {"from": "A", "to": "C", "in which": "the guest moves 2.34 Å and an atom of Al moves 2.19 Å", "top, eV": 1.8}, {"from": "C", "to": "C", "in which": "an atom of Al moves 2.21 Å and an atom of Al moves 2.21 Å", "top, eV": 2.18}, {"from": "C", "to": "A", "in which": "the guest moves 2.34 Å and an atom of Al moves 2.19 Å", "top, eV": 1.8}]}, "notes_on_the_results": {"doubts": ["In r²SCAN this ideal crystal would gain by forming vacancies at any chemical potentials, so a real one probably differs from it, and nothing is given for an equilibrium.", "In r²SCAN the guest and a vacancy on the Ir sites still repel by 0.24 eV when 5.19 Å apart. If that comes from the cell's size, that site's solution, binding and activation energies are off by up to as much.", "A host atom's hop limits the path, and atoms can take wrong sites well under its top. Cycles with two host atoms on wrong sites weren't tried, so the barrier is an upper bound."]}, "run_times": ["r²SCAN relaxation of the perfect supercell, in our DFT code (108 atoms): 48 s on 16 vCPUs (AMD EPYC).", "r²SCAN single points at the full cutoff, on the fine mesh with a search for lower electronic states, and on the coarse mesh, in our DFT code, 7 runs (107 to 108 atoms): 32 to 43 s each on one H100.", "single points in PBEsol, RPBE, optB86b-vdW, in our DFT code, 4 runs (107 to 108 atoms): 11 to 26 s each on one H100.", "relaxations of a reference crystal or molecule in each functional, in our DFT code, 8 runs (1 to 2 atoms): 6 to 21 s each on 8 vCPUs (AMD EPYC).", "a search for forms and paths with the learned potential PET-OMat-S 1.0, which only proposes structures (107 atoms): 526 s on 8 vCPUs (AMD EPYC).", "a stretch of the search for the lowest path, which is many r²SCAN relaxations and elastic bands, in our DFT code (107 atoms): 49 s on one H100.", "a search for single sites' forms with the learned potential PET-OMat-S 1.0, which only proposes structures, 2 runs (107 to 108 atoms): 48 to 259 s each on 4 vCPUs (AMD EPYC, Intel Xeon).", "r²SCAN relaxations of one site, in our DFT code, 2 runs (107 to 108 atoms): 35 to 44 s each on 8 vCPUs (AMD EPYC, AMD EPYC 9755)."]}